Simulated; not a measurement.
{"formula": "Ca3Y2Si3O12", "space_group": "Ia-3d", "property": "orbital make-up of the electronic states", "method": {"name": "r²SCAN, with Löwdin's projections of the states", "program": "our DFT code", "known_error": "In our tests on 61 crystals, our DFT code and VASP agreed within 0.05 eV on a centre and 1 point on a share nine times in ten, but another choice of orbitals often changes a share by 10 to 60% of itself, and typically moves a centre by 0.1 eV, or by 0.3 for an early metal's d and 0.7 for a metal's p."}, "notes": ["Our DFT code projects the states on free atoms' orbitals, made orthogonal by Löwdin's method, and our own script averages over energy, so counts and shares are approximate.", "A shell's centre is the mean energy of the middle 80% of its filled states, over all its element's atoms, and its marks are the means around their 10% and 90% points. Its count includes its share of the bonds, so a formally empty shell has one too.", "What a shell has below the lowest energy that is counted, as in the 2s bands of N, O and F, is left out, so its count can be short.", "Energies are from the valence-band top, and states are counted down to −12 eV. A shell may have gaps between its marks, so its centre is a mean and needn't be a level. Weight in a distant band can pull a mark far out, and the centre too.", "The shares of the highest filled and the lowest empty state are means over any states that are degenerate with them. Those within 0.3 eV can differ, since a flatter band nearby can outweigh that state.", "The rest of the states lies in shells that aren't named, such as most elements' outer s, or in no orbital, as between the atoms. Most metals' empty p shells aren't projected on, so their neighbours' counts and shares take in part of that weight.", "The empty d shell of Ca is projected on for the shares, and not for the counts.", "The d shells of Ca and Y are wide enough to take in part of the neighbours' states, so their weight in the filled states can be too high.", "The remaining notes are on the crystal's structure and ground state.", "The gap in r²SCAN is typically 20 to 30% too narrow, by our tests."], "structure": {"cell": {"a": 12.546}, "sites": [["Ca", "24c", 0.125, 0, 0.25], ["Y", "16a", 0, 0, 0], ["Si", "24d", 0.375, 0, 0.25], ["O", "96h", 0.0415, 0.0543, 0.6642]], "relaxed_in": "r²SCAN", "starting_structure": "a calculated one from the Materials Project"}, "values": {"filled_shells": {"Y 4d": {"electrons_per_atom": 1.2, "centre_eV": -2.75, "lower_mark_eV": -4.9, "upper_mark_eV": -0.8}, "Si 3p": {"electrons_per_atom": 0.9, "centre_eV": -3.72, "lower_mark_eV": -4.2, "upper_mark_eV": -2.3}, "O 2p": {"electrons_per_atom": 5.2, "centre_eV": -2.06, "lower_mark_eV": -4.5, "upper_mark_eV": -0.4}}, "shares_within_0.3_eV_of_the_valence_band_top_percent": {"O 2p": 95, "Ca 3d": 2, "Y 4d": 1, "the rest": 2}, "shares_within_0.3_eV_of_the_conduction_band_bottom_percent": {"Ca 3d": 45, "Y 4d": 20, "O 2p": 5, "the rest": 29}, "shares_of_the_highest_filled_state_percent": {"O 2p": 98, "Ca 3d": 1, "the rest": 2}, "shares_of_the_lowest_empty_state_percent": {"Ca 3d": 43, "Y 4d": 20, "O 2p": 4, "the rest": 33}}, "ground_state": {"method": "r²SCAN", "program": "our DFT code", "energy_above_hull_meV_per_atom": 19, "magnetic_order": "none"}, "run_times": {"this_property": ["Our DFT code, r²SCAN single point with density of states, 2 runs (80 atoms, 3×3×3 k-mesh, 7×7×7 k-mesh for the density of states): 76 s to 3.7 min each on 16 vCPUs.", "Of these, the runs added for the analysis of the shells (methods run: r²SCAN) used 59 vCPU-minutes.", "Of these, the runs added for the analysis of the band edges (methods run: r²SCAN) used 20 vCPU-minutes.", "A calculation may also rest on runs that weren't added for it."]}}